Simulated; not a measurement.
{"formula": "TiMnIrSi", "space_group": "F-43m", "property": "lattice thermal conductivity", "of": {"temperature_K": 600}, "method": {"name": "the phonons' Boltzmann equation with three-phonon, four-phonon and isotope scattering, and wave-like tunnelling between branches, on forces from r²SCAN", "program": "The DFT code, phono3py 4.13 and FourPhonon 1.3, with our own scripts for the force constants", "known_error": "In our test of r²SCAN near 300 K on 44 crystals that are bonded in three dimensions, it lay typically 13% above single crystals' measured values and 50% above polycrystals', and one in ten was off by a factor of 2."}, "notes": ["The crystal is taken as perfectly ordered, and any mixing of its elements on one kind of site, as in a solid solution, would usually lower the conductivity, and greatly if their masses differ widely.", "The conductivity is a mean over directions, for the perfect lattice as it is at 0 K, whether or not that survives to this temperature.", "The force constants were fitted to the forces in 84 randomly displaced supercells, with Born charges found by perturbation theory with r²SCAN.", "The strongest bonds set the cubic forces' share, which says little of a loosely held atom.", "The carriers' medians are weighted by the heat that each mode carries, and that of the free path needn't be the product of the other two. These medians follow whichever modes still carry the heat, so more scattering can raise them.", "Branches are counted from the lowest at each wavevector.", "The phonons' mesh has 3,375 wavevectors, and a listed mode's share of the heat is that of all its equivalent wavevectors together. The modes nearest Γ also stand for the longer waves that the mesh misses, so their shares, and those of the lowest frequencies, depend on the mesh.", "Tunnelling between branches is in the conductivity, and is left out of the shares of the heat and of the medians.", "Wavevectors q are in the reciprocal axes of the conventional cell.", "The values leave out spin–orbit coupling.", "The remaining notes are on the crystal's structure and ground state.", "In an intermetallic compound, boride, carbide or silicide of a transition metal, the gap in r²SCAN can be too wide as well as too narrow."], "structure": {"cell": {"a": 5.88}, "sites": [["Ti", "4a", 0, 0, 0], ["Mn", "4c", 0.25, 0.25, 0.25], ["Ir", "4d", 0.75, 0.75, 0.75], ["Si", "4b", 0.5, 0.5, 0.5]], "relaxed_in": "r²SCAN", "starting_structure": "a calculated one from the Open Quantum Materials Database"}, "values": {"conductivity_W_per_m_K": 8.3, "isotopically_pure_conductivity_W_per_m_K": 8.4, "conductivity_in_100_nm_grains_W_per_m_K": 6.2, "frequency_below_which_heat_is_carried_in_100_nm_grains_cm-1": {"50%": 109, "90%": 303}, "percent_of_heat_by_the_lowest_three_branches_in_100_nm_grains": 74, "lattice_thermal_diffusivity_mm2_per_s": 2.6, "isochoric_heat_capacity_MJ_per_m3_K": 3.15, "heat_carriers": {"median_free_path_nm": 23, "median_speed_km_per_s": 3.0, "median_lifetime_ps": 6.8, "percent_of_heat_capacity_that_carries_half_the_heat": 1.9}, "frequency_below_which_heat_is_carried_cm-1": {"50%": 95, "90%": 291}, "percent_of_heat_by_frequency_cm-1": {"0 to 50": 20, "50 to 100": 33, "100 to 150": 26, "150 to 200": 1, "200 to 250": 2, "250 to 300": 10, "300 to 350": 5, "over 350": 3}, "percent_of_heat_by_branch": {"1": 22, "2": 25, "3": 33, "4": 1, "5": 1, "6": 3, "7 to 12": 16}, "modes_that_carry_the_most_heat": [{"branch": 3, "at": "q = (1/15, 1/15, 1/15)", "equivalent_wavevectors": 8, "frequency_cm-1": 41, "speed_km_per_s": 6.2, "lifetime_ps": 28, "percent_of_heat": 4.6}, {"branch": 3, "at": "q = (1/5, 1/15, 1/15)", "equivalent_wavevectors": 24, "frequency_cm-1": 78, "speed_km_per_s": 5.7, "lifetime_ps": 14, "percent_of_heat": 4.2}, {"branch": 3, "at": "q = (2/15, 0, 0)", "equivalent_wavevectors": 6, "frequency_cm-1": 49, "speed_km_per_s": 6.3, "lifetime_ps": 33, "percent_of_heat": 4.0}, {"branch": 3, "at": "q = (2/15, 2/15, 0)", "equivalent_wavevectors": 12, "frequency_cm-1": 67, "speed_km_per_s": 5.8, "lifetime_ps": 16, "percent_of_heat": 2.7}, {"branch": 1, "at": "q = (1/15, 1/15, 1/15)", "equivalent_wavevectors": 8, "frequency_cm-1": 24, "speed_km_per_s": 3.6, "lifetime_ps": 41, "percent_of_heat": 2.3}, {"branch": 2, "at": "q = (1/15, 1/15, 1/15)", "equivalent_wavevectors": 8, "frequency_cm-1": 24, "speed_km_per_s": 3.6, "lifetime_ps": 41, "percent_of_heat": 2.3}, {"branch": 3, "at": "q = (1/5, 1/5, 1/15)", "equivalent_wavevectors": 24, "frequency_cm-1": 98, "speed_km_per_s": 5.0, "lifetime_ps": 7.8, "percent_of_heat": 1.7}, {"branch": 3, "at": "q = (1/3, 1/5, 1/15)", "equivalent_wavevectors": 48, "frequency_cm-1": 125, "speed_km_per_s": 3.8, "lifetime_ps": 6.5, "percent_of_heat": 1.6}], "heat_capacity_weighted_anharmonic_linewidth_percent_of_frequency": 1.1, "cubic_forces_at_classical_thermal_displacements_percent_of_harmonic": 15, "four_phonon_percent_of_heat_carrying_phonons_scattering": 7, "tunnelling_percent_of_conductivity": 2}, "ground_state": {"method": "r²SCAN", "program": "dft", "energy_above_hull_meV_per_atom": 80, "magnetic_order": "none"}, "notes_on_the_results": {"notes": ["The conductivity would be 9% higher without four-phonon scattering, and 3% lower in the relaxation-time approximation.", "Our own correction for the longest sound waves, which phono3py's mesh samples poorly, gives 8% of the conductivity.", "The grains' walls are taken to scatter every phonon. The conductivity in grains includes 0.19 W/(m K) of tunnelling, which was calculated again with the walls' scattering added to the modes' widths.", "By the fitted force constants, the lowest optical mode at Γ is 248 cm⁻¹, with 40% of its kinetic energy on Ir, 21% on Mn, 20% on Ti and 18% on Si; and the lowest mode of the waves that double the cell, at L, is 122 cm⁻¹, moving the atoms mostly across the wavevector, with 86% of its kinetic energy on Ir and 10% on Ti. A mode can be low because its atoms are heavy, so these shares needn't show which atom is held most loosely.", "A separate calculation of its harmonic spectrum, by frozen waves, found no imaginary mode at its own wavevectors."]}, "run_times": {"this_property": ["Drawing of randomly displaced supercells: 1 s on 4 vCPUs (AMD EPYC).", "r²SCAN single point, 84 runs: from 11 s (16 atoms, 3×3×3 k-mesh) to 36 s (32 atoms, 18 k-points) on 4 vCPUs (AMD EPYC), summing to 30 min.", "r²SCAN single point, 4 runs (32 atoms): from 18 s (36 k-points) to 23 s (48 k-points) on 16 vCPUs (AMD EPYC), summing to 83 s.", "r²SCAN DFPT permittivity and Born charges with their ground state (4 atoms, 9×9×9 k-mesh, further k-points of its own for the field's response): 15 s on 4 vCPUs (AMD EPYC).", "phono3py and FourPhonon, phonon Boltzmann transport with three-phonon scattering and randomly sampled four-phonon processes, after a fit of force constants to given forces (4 atoms, 3,375 three-phonon q-points): 2.3 min on 16 vCPUs (AMD EPYC).", "Together these used 3.0 vCPU-hours."]}}